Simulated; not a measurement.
{"formula": "Zn3SnS2F6", "space_group": "P-3m1", "property": "infrared spectrum", "method": {"name": "r²SCAN, from the harmonic vibrations at Γ and the Born charges", "program": "dft", "known_error": "In our tests of r²SCAN on 200 measured infrared and Raman lines of 41 crystals, half of the frequencies were within 1.6% and nine in ten within 7%, soft ones worst, but no intensity was compared with a measurement."}, "notes": ["By symmetry, the optical modes are 3A1g + 4Eg, seen in Raman spectra alone; 5A2u + 7Eu, seen in infrared spectra alone; and 2A1u + A2g, seen in neither.", "Only a few kinds of bond are examined in naming a mode's motion, so it may also stretch others.", "The lines are at their harmonic, transverse frequencies, and a negative one is imaginary. Stability away from Γ wasn't calculated. Intensities are areas, averaged over directions and for a mole of the formula as it's written. A relative one has the largest as 100, and is null where symmetry forbids the line. Brackets give the direction of the field that is absorbed. Only the main shares of the kinetic energy are given.", "The values leave out spin–orbit coupling.", "The remaining notes are on the crystal's structure and ground state.", "The gap of a halide in r²SCAN is typically 25 to 35% too narrow, by our tests."], "caution": "Some of these results are doubtful; see the notes after them.", "structure": {"cell": {"a": 6.618, "c": 4.778}, "sites": [["Zn", "3e", 0.5, 0, 0], ["Sn", "1b", 0, 0, 0.5], ["S", "2d", "1/3", "2/3", 0.2345], ["F", "6i", 0.1413, 0.8587, 0.741]], "relaxed_in": "r²SCAN", "starting_structure": "a calculated one from the Alexandria database"}, "values": {"infrared_active_lines": 12, "strongest_line_cm-1": null, "as_calculated_for_the_unstable_structure": {"strongest_line_cm-1": 506, "its_intensity_km_per_mol": 687, "total_intensity_km_per_mol": 2843, "highest_polar_longitudinal_frequency_cm-1": 547, "lines": [{"frequency_cm-1": -75, "symmetry": "A1u", "relative_intensity": null, "raman_active": false, "kinetic_energy": "Zn 98%"}, {"frequency_cm-1": -52, "symmetry": "Eu (⊥ c)", "relative_intensity": 36, "raman_active": false, "kinetic_energy": "Zn 83%"}, {"frequency_cm-1": 96, "symmetry": "Eu (⊥ c)", "relative_intensity": 43, "raman_active": false, "kinetic_energy": "Zn 86%"}, {"frequency_cm-1": 105, "symmetry": "A2u (∥ c)", "relative_intensity": 25, "raman_active": false, "kinetic_energy": "Zn 48%, F 34%, Sn 16%"}, {"frequency_cm-1": 125, "symmetry": "Eu (⊥ c)", "relative_intensity": 0, "raman_active": false, "kinetic_energy": "Zn 39%, Sn 27%, S 21%"}, {"frequency_cm-1": 126, "symmetry": "Eg", "relative_intensity": null, "raman_active": true, "kinetic_energy": "F 100%"}, {"frequency_cm-1": 135, "symmetry": "A2g", "relative_intensity": null, "raman_active": false, "kinetic_energy": "F 100%"}, {"frequency_cm-1": 165, "symmetry": "A2u (∥ c)", "relative_intensity": 6, "raman_active": false, "kinetic_energy": "Zn 57%, S 37%"}, {"frequency_cm-1": 188, "symmetry": "A1u", "relative_intensity": null, "raman_active": false, "kinetic_energy": "F 98%"}, {"frequency_cm-1": 194, "symmetry": "Eu (⊥ c)", "relative_intensity": 0, "raman_active": false, "kinetic_energy": "F 94%"}, {"frequency_cm-1": 203, "symmetry": "A2u (∥ c)", "relative_intensity": 17, "raman_active": false, "kinetic_energy": "F 63%, Sn 35%"}, {"frequency_cm-1": 220, "symmetry": "Eg", "relative_intensity": null, "raman_active": true, "kinetic_energy": "F 89%"}, {"frequency_cm-1": 246, "symmetry": "Eu (⊥ c)", "relative_intensity": 59, "raman_active": false, "kinetic_energy": "F 67%, Sn 21%"}, {"frequency_cm-1": 248, "symmetry": "A1g", "relative_intensity": null, "raman_active": true, "kinetic_energy": "F 88%"}, {"frequency_cm-1": 286, "symmetry": "A1g", "relative_intensity": null, "raman_active": true, "kinetic_energy": "S 88%"}, {"frequency_cm-1": 334, "symmetry": "Eg", "relative_intensity": null, "raman_active": true, "kinetic_energy": "S 83%, F 17%"}, {"frequency_cm-1": 401, "symmetry": "A2u (∥ c)", "relative_intensity": 9, "raman_active": false, "kinetic_energy": "Zn 53%, S 46%"}, {"frequency_cm-1": 414, "symmetry": "Eu (⊥ c)", "relative_intensity": 58, "raman_active": false, "kinetic_energy": "S 60%, Zn 37%"}, {"frequency_cm-1": 427, "symmetry": "Eg", "relative_intensity": null, "raman_active": true, "kinetic_energy": "F 94%", "motion": "stretches Sn–F"}, {"frequency_cm-1": 504, "symmetry": "A2u (∥ c)", "relative_intensity": 60, "raman_active": false, "kinetic_energy": "F 78%, Sn 20%", "motion": "stretches Sn–F"}, {"frequency_cm-1": 506, "symmetry": "Eu (⊥ c)", "relative_intensity": 100, "raman_active": false, "kinetic_energy": "F 76%, Sn 21%", "motion": "stretches Sn–F"}, {"frequency_cm-1": 539, "symmetry": "A1g", "relative_intensity": null, "raman_active": true, "kinetic_energy": "F 100%", "motion": "stretches Sn–F"}]}}, "ground_state": {"method": "r²SCAN", "program": "dft", "energy_above_hull_meV_per_atom": 75, "magnetic_order": "none"}, "notes_on_the_results": {"notes": ["No line or strength counts as a value, since the structure is unstable.", "The Born charges, as means over directions and each element's atoms, are 1.83 for Zn, 4.26 for Sn, −0.99 for S and −1.30 for F. A line's dipole needn't follow from the mean Born charges, since their principal values run from 1.43 to 2.24 for Zn, from −1.16 to −0.64 for S and from −1.86 to −0.79 for F.", "An imaginary frequency means that in r²SCAN the crystal would distort along that vibration. Moving the atoms along the vibration at 75i cm⁻¹ would lower the space group to P321."]}, "run_times": {"this_property": ["r²SCAN DFPT Γ-point phonons, permittivity and Born charges with their ground state (12 atoms, 60 k-points, further k-points of its own for the field's response): 19 s on 16 vCPUs (AMD EPYC)."]}}